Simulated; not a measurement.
{"material": "amorphous Hf₈₂Zr₁₈ oxide", "family": "optical oxide films and glasses", "design": {"base": "Hf", "second": "Zr", "second_percent": 18, "third": null, "third_percent": 0, "fourth": null, "fourth_percent": 0}, "nominal_atomic_percent": {"Hf": 27.33, "O": 66.67, "Zr": 6.0}, "method": "One cell of this glass, which learned potentials quenched from the melt and DFT then relaxed. One cell's values scatter about the glass's. Springs kept the hot anions from pairing. So fast a quench leaves more disorder than a real glass has, and the composition may really crystallise or unmix. VASP then calculated the cells in r²SCAN+rVV10 at one k-point, without spin. A cell counts as relaxed if no force is over 0.15 eV/Å. A learned potential proposes how the ions follow a strain or a field, and directions in which it slides are pinned. That can leave one cell's modulus a fifth too high. The moduli are Voigt's averages, an upper bound. Neighbours are counted within 1.32 times the cation's usual distance to its three nearest anions, and their means are over the cations. The mean bond length averages each kind of bond's median. The formation energy is from the elements' crystals and molecules, whose runs had their own cutoff and k-meshes, with no correction. The electrons' responses are plain r²SCAN's. The spectrum is of independent electrons on a finer mesh, with the empty bands raised by HSE06's shift. Tauc's line is fitted where α is 30,000 to 200,000 per cm, and no gap is given where it ends well below the cells' lowest transitions. The index is at 633 nm, from ε∞ in a finite field, with that spectrum's dispersion.", "check_against_measurements": {"summary": "Against measurements on dense films and bulk glasses of oxides and oxynitrides, this method's mean error, and its root-mean-square error in a change, were: density 1% low and 5% (45 cases); Young's modulus 18% low and 21% (29 cases); index 1% high and 3% (34 cases); dielectric constant κ 3% low and 37% (76 cases); Tauc gap 13% low and 23% (31 cases, and 1 with no value). Over amorphous materials of all sorts, they were 1% high and 2% for 50 bond lengths, and 1% high and 13% for 53 coordination numbers. No formation energy or thermal conductivity was compared.", "properties": {"density": {"bar": "met", "least_change_taken_as_resolved": "12%"}, "Young's modulus": {"bar": "missed, with an error in a change of 21% (23% among films), against a bar of 11% and 64% for predicting no change", "least_change_taken_as_resolved": "26%"}, "refractive index": {"bar": "missed, with an error in a change of 4.1% among films, against a bar of 3.5% and 19% for predicting no change", "least_change_taken_as_resolved": "7%"}, "dielectric constant κ": {"bar": "missed, with an error in a change of 37% (45% among films), against a bar of 15% and 90% for predicting no change", "least_change_taken_as_resolved": "57%"}, "Tauc gap": {"bar": "missed, with an error in a change of 23%, against a bar of 9% and 39% for predicting no change", "least_change_taken_as_resolved": "26%"}, "mean bond length": {"bar": "missed, with an error in a change of 2.7% among films, against a bar of 2% and 22% for predicting no change", "least_change_taken_as_resolved": "4%"}, "mean coordination number": {"bar": "missed, with an error in a change of 13% (15% among films), against a bar of 10% and 69% for predicting no change", "least_change_taken_as_resolved": "17%"}}}, "atoms_in_the_cell": {"Hf": 28, "O": 68, "Zr": 6}, "density_g_per_cm3": 8.586, "youngs_modulus_gpa": 154.633, "mean_coordination": 6.412, "mean_bond_length_angstrom": 2.096, "formation_energy_ev_per_atom": -3.714, "bulk_modulus_gpa": 141.97, "shear_modulus_gpa": 58.641, "failures": [], "structure_from_the_learned_potential": {"cubic_cell_side_angstrom": 10.935, "positions_angstrom": {"Hf": [[9.632, 4.341, 3.437], [2.649, 6.801, 8.636], [8.477, 6.852, 1.009], [7.29, 8.399, 4.385], [6.838, 0.423, 3.245], [0.095, 7.695, 3.596], [1.419, 2.0, 7.348], [8.403, 2.808, 0.998], [5.544, 5.755, 9.814], [2.681, 9.414, 2.74], [10.08, 4.866, 9.119], [7.429, 5.64, 6.602], [2.408, 3.486, 10.544], [7.206, 8.466, 9.237], [5.046, 3.481, 1.656], [4.055, 6.939, 5.294], [6.238, 3.051, 4.874], [9.682, 10.082, 1.173], [9.646, 10.839, 4.519], [9.84, 7.813, 6.606], [2.136, 9.7, 6.004], [1.64, 10.462, 10.347], [4.147, 3.895, 7.46], [5.874, 0.289, 6.606], [2.449, 5.518, 2.93], [9.137, 2.592, 6.283], [7.348, 2.599, 8.829], [4.209, 9.389, 8.636]], "O": [[6.09, 0.085, 1.388], [6.917, 6.579, 8.355], [5.712, 4.631, 6.034], [10.52, 3.749, 5.191], [1.504, 1.663, 0.275], [6.783, 2.585, 2.574], [5.956, 1.048, 8.612], [3.512, 5.114, 9.605], [8.857, 1.308, 8.286], [10.311, 0.858, 6.251], [8.85, 8.973, 8.094], [1.871, 3.057, 3.398], [3.092, 4.399, 1.355], [10.873, 3.311, 7.6], [6.643, 7.192, 10.886], [4.121, 2.244, 0.421], [4.183, 6.319, 3.39], [8.456, 1.548, 4.391], [0.692, 4.33, 10.318], [10.622, 0.36, 2.892], [5.848, 9.51, 3.364], [8.391, 10.094, 2.912], [9.36, 6.323, 10.255], [1.21, 10.052, 1.342], [8.203, 9.016, 0.194], [0.312, 9.31, 6.988], [0.162, 5.64, 3.184], [5.983, 7.345, 5.549], [3.553, 0.008, 9.813], [8.401, 6.832, 5.345], [6.115, 9.428, 7.76], [5.747, 9.624, 10.211], [3.941, 10.536, 6.926], [1.999, 0.828, 5.762], [5.41, 1.043, 4.532], [7.333, 10.302, 5.372], [3.664, 5.801, 7.094], [0.331, 6.94, 5.515], [3.028, 8.173, 7.118], [9.523, 6.053, 7.441], [8.315, 3.993, 7.628], [2.764, 0.586, 3.11], [1.007, 5.803, 8.079], [1.0, 9.453, 4.252], [6.709, 2.329, 10.791], [2.227, 8.686, 9.522], [9.471, 8.82, 4.783], [3.38, 8.776, 4.628], [7.097, 2.055, 6.541], [2.335, 3.451, 6.183], [9.919, 8.019, 1.948], [1.841, 7.482, 2.599], [8.907, 0.942, 0.841], [2.815, 2.73, 8.642], [10.505, 10.173, 10.183], [5.822, 4.886, 0.631], [8.027, 4.121, 4.919], [4.555, 3.448, 3.674], [5.782, 4.017, 8.698], [2.361, 5.626, 4.918], [7.2, 7.539, 2.532], [4.006, 8.908, 1.39], [1.064, 0.448, 8.549], [8.502, 4.957, 1.852], [10.185, 2.922, 2.207], [4.586, 2.323, 6.276], [8.84, 3.509, 10.107], [4.549, 7.453, 9.26]], "Zr": [[1.079, 1.609, 2.225], [5.337, 0.776, 10.565], [3.235, 2.051, 4.574], [5.969, 8.881, 1.375], [0.88, 5.019, 6.168], [10.071, 10.654, 8.241]]}}, "structure_relaxed_by_dft": {"cubic_cell_side_angstrom": 10.866, "positions_angstrom": {"Hf": [[9.555, 4.322, 3.442], [2.628, 6.764, 8.639], [8.422, 6.809, 0.973], [7.291, 8.35, 4.318], [6.823, 0.44, 3.195], [0.115, 7.654, 3.578], [1.359, 1.972, 7.273], [8.336, 2.829, 1.001], [5.511, 5.707, 9.73], [2.699, 9.349, 2.728], [10.005, 4.827, 9.037], [7.357, 5.618, 6.471], [2.372, 3.461, 10.477], [7.154, 8.385, 9.157], [5.01, 3.46, 1.621], [4.062, 6.86, 5.29], [6.181, 3.033, 4.821], [9.618, 10.008, 1.191], [9.577, 10.781, 4.553], [9.791, 7.755, 6.554], [2.128, 9.617, 5.958], [1.622, 10.401, 10.305], [4.076, 3.856, 7.404], [5.847, 0.289, 6.549], [2.462, 5.456, 2.943], [9.059, 2.595, 6.27], [7.27, 2.587, 8.777], [4.183, 9.34, 8.563]], "O": [[6.034, 0.089, 1.38], [6.892, 6.508, 8.273], [5.623, 4.623, 5.961], [10.45, 3.706, 5.167], [1.453, 1.645, 0.264], [6.745, 2.594, 2.578], [5.892, 1.026, 8.546], [3.482, 5.083, 9.585], [8.774, 1.294, 8.225], [10.284, 0.899, 6.239], [8.803, 8.879, 8.038], [1.841, 3.057, 3.37], [3.1, 4.393, 1.331], [10.758, 3.298, 7.576], [6.586, 7.147, 10.808], [4.055, 2.222, 0.414], [4.207, 6.257, 3.381], [8.411, 1.574, 4.371], [0.65, 4.318, 10.29], [10.525, 0.351, 2.908], [5.81, 9.447, 3.349], [8.332, 9.981, 2.922], [9.248, 6.334, 10.096], [1.183, 9.995, 1.37], [8.127, 8.959, 0.207], [0.292, 9.286, 6.934], [0.179, 5.599, 3.248], [6.02, 7.267, 5.534], [3.509, 0.01, 9.742], [8.429, 6.746, 5.206], [6.091, 9.36, 7.674], [5.719, 9.576, 10.119], [3.917, 10.475, 6.858], [1.978, 0.805, 5.71], [5.393, 1.021, 4.493], [7.363, 10.254, 5.342], [3.659, 5.781, 7.102], [0.449, 6.99, 5.518], [3.007, 8.123, 7.093], [9.555, 5.923, 7.258], [8.216, 3.991, 7.593], [2.764, 0.578, 3.077], [1.014, 5.741, 8.063], [1.018, 9.411, 4.204], [6.636, 2.316, 10.749], [2.191, 8.626, 9.481], [9.444, 8.758, 4.754], [3.39, 8.693, 4.601], [7.027, 2.062, 6.497], [2.295, 3.432, 6.148], [9.873, 7.949, 1.915], [1.856, 7.421, 2.585], [8.802, 0.935, 0.919], [2.757, 2.709, 8.586], [10.421, 10.106, 10.142], [5.865, 4.83, 0.604], [7.954, 4.117, 4.897], [4.501, 3.428, 3.63], [5.705, 3.961, 8.636], [2.381, 5.595, 4.926], [7.156, 7.467, 2.498], [3.963, 8.857, 1.314], [1.054, 0.445, 8.513], [8.474, 4.927, 1.823], [10.116, 2.903, 2.21], [4.544, 2.297, 6.218], [8.772, 3.476, 10.032], [4.545, 7.417, 9.194]], "Zr": [[1.036, 1.592, 2.215], [5.278, 0.765, 10.492], [3.205, 2.027, 4.529], [5.93, 8.818, 1.346], [0.831, 5.018, 6.145], [9.999, 10.578, 8.206]]}}, "run_times": ["melt and quench on the learned potential PET-MAD-S 1.6 (with VASP's single points, to correct its pressure), 6 runs (99 to 102 atoms): 6,757 to 12,767 s each on 4 vCPUs (AMD EPYC).", "r²SCAN+rVV10 relaxation in VASP, 6 runs (99 to 102 atoms): 254 to 816 s each on 16 vCPUs (AMD EPYC, Intel Xeon).", "r²SCAN response to a field in VASP, 4 runs (99 atoms): 890 to 2,218 s each on 16 vCPUs (AMD EPYC, Intel Xeon).", "r²SCAN+rVV10 force constants in VASP, 4 runs (99 atoms): 516 to 883 s each on 16 vCPUs (AMD EPYC).", "r²SCAN+rVV10 elastic constants in VASP, 6 runs (99 to 102 atoms): 787 to 1,489 s each on 16 vCPUs (AMD EPYC, Intel Xeon).", "HSE06 levels in VASP, 4 runs (99 atoms): 215 to 330 s each on 16 vCPUs (AMD EPYC, Intel Xeon).", "r²SCAN optical spectrum in VASP, 4 runs (99 atoms): 540 to 811 s each on 16 vCPUs (AMD EPYC, Intel Xeon)."]}